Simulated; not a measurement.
{"film": "amorphous Ga–Zn oxide (Ga:Zn = 1:1)", "defect": "one added H", "method": "Plane-wave PAW DFT in VASP 6.6.1, with the potentials In_d, Ga_d_GW, Zn, O and H, at 450 eV, in a periodic amorphous cell of about 72 metal atoms, made self-consistent at the one k-point (¼, ¼, ¼). Each run begins with a rough one in PBEsol, which in a charged cell gives a BRMIX warning, as it starts from neutral atoms. Every run is a single point at a structure that r²SCAN relaxed in our DFT code, in a cell that a learned potential had quenched. A defect's structure is a minimum from a search about one site. It needn't be the lowest there, nor its charge the stable one. The cell has one defect for about 100 O, and a uniform background cancels any charge. Its O are matched to the perfect film's by the least movement, which also names any vacant site, and a distance from the defect is from the nearest of that site and its H. r²SCAN and LAK are meta-GGAs, and HSE06 is a screened hybrid. A hyperfine coupling, as ESR or ENDOR sees it, is between the cell's one unpaired electron and a nucleus, with the atoms at rest, scalar relativity and no spin–orbit coupling. It has an isotropic (Fermi contact) part and a dipolar one, and its principal values include both. The core's polarisation is included for O, and left out for the metals. The nuclear g-factors are 5.586 for ¹H, −0.758 for ¹⁷O, 1.231 for ¹¹⁵In, 1.344 for ⁶⁹Ga and 0.350 for ⁶⁷Zn, from PySCF's table. An atom's spin is that within its own sphere, so the atoms' spins add up to less than one, and H's small sphere holds only about 37% of a neutral H atom's. The spread is the share of the atoms over which the spin lies, by the participation ratio of their spins' sizes. The pattern's standard deviation is that in field of all the ESR lines together, resolved splittings included, from the couplings of all the cell's In, Ga and H, taken as those isotopes, over all directions, at a g of 2 and in a much greater field. It isn't one line's width, and where one nucleus gives most of it, ESR may see separate lines. In, Ga and Zn count as bonded to O within 2.65, 2.35 and 2.5 Å, and to H within 2.45, 2.2 and 2.25, and H to O within 1.3. Sites with no such form, which can be most of them, give no value. Two sites that lead to one form count once, and a quantity is over those that have it in all its methods.", "film's_making": "The film is modelled by 8 cubic, periodic and stoichiometric cells of 162 atoms, with no surface and no hydrogen of their own. A learned potential cooled each from a melt, at 10 K/ps from 1,900 to 700 K, at no pressure. r²SCAN relaxed the cells to zero pressure, though a cube keeps a shear stress of about 1 GPa, and aged them: it put a vacancy (neutral, and +2) or a proton at each O, or a hydride beside each metal atom, relaxed, undid that and relaxed again, and kept any form that was over 0.04 eV lower with no O–O or metal–metal bond. A wider search can still find lower ones. A sputtered or ALD film isn't made so, and its structure may differ.", "known_errors": "Such a form is almost never the stable one, and many sites have none. Of about 2,100, 99% lay over the mean of the two neighbouring charges in HSE06, and a neutral H atom by 1.7 to 3.2 eV. In eight small radicals in r²SCAN, each element's largest principal values were on average within 3% of those of PySCF with all electrons. In another, whose spin lies in a p orbital of O, r²SCAN's isotropic part there was 50% too large, and HSE06's 4%. At a Zn with spin in its d shell, the core's term that is left out can exceed the isotropic coupling. In six defects' cells in r²SCAN, four k-points moved the largest isotropic coupling by at most 3%, though in three the gap closed, so a larger cell, which wasn't tried, might not hold the electron so. LAK's and HSE06's values are at r²SCAN's structure, and would differ at their own. No second code has repeated a film.", "lab_check": "Against the largest principal values at ten nuclei, of interstitial Zn in ZnSe, H in CaF₂, muonium in MgO and the radicals ZnH, GaO and InO, HSE06's median miss was 5%, with eight within 30%, which passes our bars of 15% and three quarters. r²SCAN's was 5%, and LAK's 6%. But the only Ga and In among them, in GaO and InO, were 46 and 68% too small in HSE06, 30 and 44% in r²SCAN, and 10 and 12% in LAK. We found no measured coupling of a vacancy, or in a film.", "summary_of": "Hyperfine couplings", "density_g/cm³": 5.17, "cells": 6, "the standard deviation of the whole ESR pattern at charge 0 (with a neutral H atom or a hole on O), in mT": {"values": 8, "how_many_of_those_are_of_a_form_that": {"relaxes to another structure in HSE06": 2, "relaxes to another structure in HSE06, and ionises": 3}, "mean": {"r²SCAN": 14.5, "LAK": 14.3, "HSE06": 16.6}, "standard_deviation": {"r²SCAN": 2.3, "LAK": 2.4, "HSE06": 1.8}, "most": {"r²SCAN": 19.4, "LAK": 19.4, "HSE06": 20.4}}, "¹H's isotropic coupling at an H that isn't a hydroxyl's at charge 0 (with a neutral H atom or a hole on O), in MHz": {"values": 8, "how_many_of_those_are_of_a_form_that": {"relaxes to another structure in HSE06": 2, "relaxes to another structure in HSE06, and ionises": 3}, "mean": {"r²SCAN": 805, "LAK": 794, "HSE06": 923}, "standard_deviation": {"r²SCAN": 131, "LAK": 137, "HSE06": 102}, "most": {"r²SCAN": 1079, "LAK": 1082, "HSE06": 1135}}, "⁶⁷Zn's isotropic coupling at the metal with the most spin at charge 0 (with a neutral H atom or a hole on O), in MHz": {"values": 8, "how_many_of_those_are_of_a_form_that": {"relaxes to another structure in HSE06": 2, "relaxes to another structure in HSE06, and ionises": 3}, "mean": {"r²SCAN": -24, "LAK": -26, "HSE06": -22}, "standard_deviation": {"r²SCAN": 27, "LAK": 28}}}